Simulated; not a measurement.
{"formula": "NaSbF4", "space_group": "P2_1/c", "property": "Mössbauer parameters", "of": {"nucleus": "121Sb"}, "method": {"name": "r²SCAN+rVV10", "program": "dft", "known_error": "In our tests its isomer shifts missed 16 measured ones by 0.5 mm/s on average, and its quadrupole couplings missed 83 measured ones of various elements, three of them Sb's, by 10% in the median."}, "notes": ["The parameters are for atoms at rest. Velocities are for the γ ray of 37.13 keV. The coupling is eQVzz, for the ground level's tabulated quadrupole moment Q of −543 mb (Stone, IAEA, INDC(NDS)-0833, 2021).", "The isomer shift is against InSb, from the density at the nucleus by a straight line that is fitted to the measured shifts of 16 sites. In our tests that line put InSb itself at +0.47 mm/s, and not at zero. How well it ranks similar crystals hasn't been tested.", "Spin–orbit coupling is left out, which can move the gradients at and beside Sb. In our tests it moved some heavy elements' by next to nothing, and Bi's in Bi₂Se₃ by over half.", "The remaining notes are on the crystal's structure and ground state.", "The gap of a halide in r²SCAN+rVV10 is typically 25 to 35% too narrow, by our tests."], "caution": "The crystal's structure or ground state is in some doubt; see the notes after the results.", "structure": {"cell": {"a": 7.87, "b": 5.316, "c": 8.486, "beta": 97.54}, "sites": [["Na", "4e", 0.1221, 0.2203, 0.1478], ["Sb", "4e", 0.336, 0.7366, 0.3709], ["F", "4e", 0.1221, 0.5653, 0.8488], ["F", "4e", 0.1631, 0.0353, 0.9166], ["F", "4e", 0.2623, 0.5997, 0.157], ["F", "4e", 0.394, 0.0449, 0.2332]], "relaxed_in": "r²SCAN+rVV10", "starting_structure": "a measured one from the Crystallography Open Database"}, "values": {"sites": {"Sb": {"isomer_shift_mm_per_s": -5.69, "quadrupole_coupling_mm_per_s": 14.57, "Vzz_1e21_V_per_m2": -33.2, "asymmetry": 0.33, "Vzz_axis": "at 43° to its shortest bond (to F)"}}}, "measured": ["The measured isomer shift of its Sb atoms is −4.96 ± 0.09 mm/s, against InSb at liquid-nitrogen temperature, by Mössbauer spectroscopy (Della Valle, thesis, 1971)."], "ground_state": {"method": "r²SCAN+rVV10", "program": "dft", "energy_above_hull_meV_per_atom": 0, "magnetic_order": "none"}, "notes_on_the_results": {"notes": ["By Löwdin's projections, Sb's valence shell holds 1.73 s and 1.56 p electrons, of which the p orbital along the axis of Vzz holds 0.70 electrons, and the two across it 0.43 each on average. These counts move charge from anions to cations, so they compare only between sites with like neighbours, and to about 0.03 electron. In our tests such counts followed large changes of a gradient, but not always those of about 10%. In a few test crystals an s electron was worth about −19 mm/s of shift, and a p electron +1.", "The remaining notes are on the crystal's structure and ground state.", "Its volume ends 8% smaller than in the measured structure from which it began. The calculation leaves out thermal and zero-point expansion.", "Learned potentials relaxed some other structures of this formula and put them higher, and DFT didn't calculate them, so one may still be lower."]}, "run_times": {"this_property": ["r²SCAN+rVV10 single point with electric field gradients (24 atoms, 120 k-points): 13 s on 16 vCPUs (AMD EPYC).", "r²SCAN+rVV10 single point (24 atoms, 120 k-points): 18 s on 16 vCPUs (AMD EPYC).", "Together these used 8.3 vCPU-minutes."]}}